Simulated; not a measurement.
{"formula": "Mg3AgAu4", "space_group": "P4/mmm", "property": "relaxed structure and formation energy", "method": {"name": "r²SCAN", "program": "dft", "known_error": "On alloys and other crystals with few anions or none in our tests, it missed measured formation enthalpies by 0.05 eV per atom and volumes by 1.5% on average. Its competing phases and elements may have used any of our builds. Put on one zero, their energies agreed within 0.13 meV per atom in nine of ten, but about one magnetic run in fifty ended in another state."}, "notes": ["The values with spin–orbit coupling rest on a further run, with no atom moved. All the others leave it out.", "The hull is built from a list of measured and predicted phases of these elements, in the same method. Most of those were relaxed by a learned potential and then loosely by DFT, which in a few left the potential's cell as it was.", "In our tests the cohesive energies of 22 transition metals missed by 0.4 eV per atom on average, and a compound carries its elements' errors in proportion.", "The states at the Fermi level are averaged over about 0.1 eV.", "A label such as Mg1 counts that element's sites, in the structure's order.", "The formation energy is relative to hcp Mg, fcc Ag and fcc Au.", "Our list of phases has no other structure of this formula, so none was compared."], "values": {"formation_energy_eV_per_atom": -0.48, "energy_above_hull_meV_per_atom": 6, "cohesive_energy_eV_per_atom": 3.19, "band_gap_eV": 0.0, "states_at_fermi_level_per_eV_per_atom": 0.26, "unenhanced_sommerfeld_coefficient_mJ_per_K2_per_mol_of_atoms": 0.61, "density_g_per_cm3": 11.52, "volume_Å3_per_atom": 17.45, "magnetic_order": "none", "formation_energy_with_spin_orbit_eV_per_atom": -0.481, "band_gap_with_spin_orbit_eV": 0.0, "states_at_fermi_level_with_spin_orbit_per_eV_per_atom": 0.26, "dimensions_of_bonding": 3, "is_polar": false, "nearest_neighbours_Å": {"Mg–Au": 2.8, "Ag–Au": 2.86}, "neighbours": {"Mg1": "8 Au at 2.80 Å and 6 Mg (4 at 3.25 and 2 at 3.30 Å)", "Mg2": "8 Au at 2.86 Å, 4 Ag at 3.25 Å and 2 Mg at 3.30 Å", "Mg3": "8 Au at 2.80 Å, 4 Mg at 3.25 Å and 2 Ag at 3.30 Å", "Ag": "8 Au at 2.86 Å and 6 Mg (4 at 3.25 and 2 at 3.30 Å)", "Au": "6 Mg (4 at 2.80 and 2 at 2.86 Å), 2 Ag at 2.86 Å and 5 Au (1 at 3.20 and 4 at 3.25 Å)"}, "lowest_mixture_of_other_formulas": [{"formula": "Mg2Au3", "space_group": "I4/mmm", "share_of_atoms": 0.417, "formation_energy_eV_per_atom": -0.533, "structure_is_from": "Alexandria"}, {"formula": "MgAu", "space_group": "Pm-3m", "share_of_atoms": 0.417, "formation_energy_eV_per_atom": -0.61, "structure_is_from": "the Materials Project"}, {"formula": "Ag3Au", "space_group": "Pm-3m", "share_of_atoms": 0.167, "formation_energy_eV_per_atom": -0.059, "structure_is_from": "the Materials Project"}], "energy_above_that_mixture_meV_per_atom": 6}, "structure": {"cell": {"a": 4.599, "c": 6.6}, "sites": [["Mg", "1a", 0, 0, 0], ["Mg", "1b", 0, 0, 0.5], ["Mg", "1c", 0.5, 0.5, 0], ["Ag", "1d", 0.5, 0.5, 0.5], ["Au", "4i", 0, 0.5, 0.2421]], "relaxed_in": "r²SCAN", "before_relaxation": {"source": "a calculated one from the Alexandria database", "space_group": "Pmma", "cell": {"a": 9.621, "b": 6.182, "c": 4.836}, "sites": [["Mg", "2a", 0, 0, 0], ["Mg", "2e", 0.25, 0, 0.4646], ["Mg", "2f", 0.25, 0.5, 0.4596], ["Ag", "2b", 0, 0.5, 0], ["Au", "4h", 0, 0.2449, 0.5], ["Au", "4k", 0.25, 0.2447, 0.961]]}}, "notes_on_the_results": {"notes": ["DFT reaches this structure both by itself and after a learned potential has taken the relaxation's first steps. No distortion of lower symmetry was looked for, except any that an order of spins or orbitals brings, so the crystal may be unstable against one.", "The crystal's relaxation began in space group Pmma with 16 atoms in the primitive cell, and ended within 0.03 Å of the higher symmetry of space group P4/mmm.", "No lower state came from starting with parallel spins."]}, "run_times": {"relaxation_and_ground_state": ["The learned potential PET-MAD, first guess at the structure, which DFT may not use (16 atoms): 17 s on 4 vCPUs (AMD EPYC).", "r²SCAN single point, 8 runs: from 7 s (8 atoms, 256 k-points, light settings) to 35 s (16 atoms, 36 k-points, spin-polarised) on 4 vCPUs (Intel Xeon), summing to 2.2 min.", "r²SCAN single point, 2 runs (16 atoms, 120 k-points, spin-polarised, light settings): 12 to 13 s each on 16 vCPUs (Intel Xeon).", "r²SCAN relaxation, 6 runs: from 9 s (16 atoms, 48 k-points, 4 steps) to 45 s (16 atoms, 320 k-points, 8 steps) on 16 vCPUs (Intel Xeon), summing to 2.4 min.", "r²SCAN relaxation (8 atoms, 256 k-points, 4 steps): 16 s on 4 vCPUs (Intel Xeon).", "r²SCAN single point with band energies (8 atoms, 288 k-points, bands at 157 k-points): 18 s on 4 vCPUs (Intel Xeon).", "r²SCAN single point with density of states (8 atoms, 245 k-points, 1,960-point k-mesh for the density of states): 15 s on 4 vCPUs (Intel Xeon).", "r²SCAN+SOC single point with density of states (8 atoms, 245 k-points, 1,960-point k-mesh for the density of states): 23 s on 16 vCPUs (Intel Xeon).", "Together these used 65 vCPU-minutes."]}}